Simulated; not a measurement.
{"formula": "KSr2SbBr8", "space_group": "P2/m", "property": "electric field gradients and quadrupole couplings", "method": {"name": "r²SCAN+rVV10", "program": "dft", "known_error": "In our tests on 74 crystals, 83 quadrupole couplings of various elements lay typically 10% from the measured ones, and within 25% four times in five, though small ones can be far off."}, "notes": ["The gradients are for atoms at rest. Vzz is the tensor's principal value of largest size. A coupling is the size of eQVzz/h, for the isotope's tabulated quadrupole moment Q (Stone, IAEA, INDC(NDS)-0833, 2021). A site's number counts its element's sites in the structure's order.", "Spin–orbit coupling is left out, which can move the gradients at and beside Sb. In our tests it moved some heavy elements' by next to nothing, and Bi's in Bi₂Se₃ by over half.", "The remaining notes are on the crystal's structure and ground state.", "The gap of a halide in r²SCAN+rVV10 is typically 25 to 35% too narrow, by our tests.", "With spin–orbit coupling a gap in r²SCAN+rVV10 is usually too narrow, so it needn't be nearer the real one than the gap without."], "caution": "Some of these results are doubtful; see the notes after them.", "values": {"sites": {"K": {"Vzz_1e21_V_per_m2": 1.53, "asymmetry": 0.77, "isotope": "39K", "quadrupole_coupling_size_MHz": 2.22, "highest_NQR_line_MHz": 1.22}, "Sr": {"Vzz_1e21_V_per_m2": -2.14, "asymmetry": 0.96, "isotope": "87Sr", "quadrupole_coupling_size_MHz": 15.8, "highest_NQR_line_MHz": 2.43}, "Sb": {"Vzz_1e21_V_per_m2": 6.34, "asymmetry": 0.11, "isotope": "121Sb", "quadrupole_coupling_size_MHz": 83.2, "highest_NQR_line_MHz": 24.9}, "Br1": {"Vzz_1e21_V_per_m2": 5.24, "asymmetry": 0.75, "Vzz_axis": "along b", "isotope": "79Br", "quadrupole_coupling_size_MHz": 39.1, "highest_NQR_line_MHz": 21.3}, "Br2": {"Vzz_1e21_V_per_m2": 25.1, "asymmetry": 0.45, "Vzz_axis": "towards a neighbouring Sb", "isotope": "79Br", "quadrupole_coupling_size_MHz": 187, "highest_NQR_line_MHz": 96.7}, "Br3": {"Vzz_1e21_V_per_m2": 25.9, "asymmetry": 0.27, "Vzz_axis": "towards a neighbouring Sb", "isotope": "79Br", "quadrupole_coupling_size_MHz": 193, "highest_NQR_line_MHz": 97.8}}}, "structure": {"cell": {"a": 6.751, "b": 9.226, "c": 6.986, "beta": 90.24}, "sites": [["K", "1a", 0, 0, 0], ["Sr", "2l", 0.5, 0.249, 0.5], ["Sb", "1b", 0, 0.5, 0], ["Br", "2m", 0.2538, 0, 0.3701], ["Br", "2n", 0.2356, 0.5, 0.3419], ["Br", "4o", 0.2458, 0.2814, 0.8584]], "relaxed_in": "r²SCAN+rVV10", "starting_structure": "a calculated one from the Alexandria database"}, "ground_state": {"method": "r²SCAN+rVV10", "program": "dft", "energy_above_hull_meV_per_atom": 76, "magnetic_order": "none"}, "notes_on_the_results": {"notes": ["By Löwdin's projections, Br1's p orbital along the axis of Vzz holds 1.82 electrons, and the two across it 1.86 each on average; Br2's p orbital along the axis of Vzz holds 1.65 electrons, and the two across it 1.88 each on average; Br3's p orbital along the axis of Vzz holds 1.64 electrons, and the two across it 1.90 each on average. These counts move charge from anions to cations, so they compare only between sites with like neighbours, and to about 0.03 electron. In our tests such counts followed large changes of a gradient, but not always those of about 10%.", "Where the asymmetry is near 1, Vzz's sign and axis say little."]}, "run_times": {"this_property": ["r²SCAN+rVV10 single point with electric field gradients (12 atoms, 96 k-points): 16 s on 16 vCPUs (Intel Xeon).", "r²SCAN+rVV10 single point (12 atoms, 96 k-points): 13 s on 16 vCPUs (Intel Xeon).", "Together these used 7.7 vCPU-minutes."]}}